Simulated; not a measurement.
{"formula": "Na4MgSi2Se6", "space_group": "C2", "property": "dielectric response", "method": {"name": "r²SCAN perturbation theory, at 0 K", "program": "dft", "known_error": "In our tests against measurements, in r²SCAN, electronic permittivities of main-group and closed-shell compounds were typically 4% too high (65 crystals), and static ones under 20 were 4% off (85, mostly measured at room temperature)."}, "notes": ["The indices and the reflectance, at normal incidence, hold well below the gap and above the vibrations, and the polarisability is by Clausius and Mossotti's relation. A single permittivity is a mean over directions, and the single index and the reflectance follow from the mean electronic permittivity. The principal indices are listed lowest first, and the birefringence is their spread.", "Tensors have x along a and y in the plane of a and b, and a Born tensor is that of the atom at its site's listed position, with a row for each direction of the field. An element's sites are numbered in the structure's order.", "The listed frequencies are harmonic, at Γ and transverse, with each degenerate set given once. Stability away from Γ wasn't calculated.", "The static permittivity is for a cell that keeps its shape, so it leaves out any part from a piezoelectric strain.", "The remaining notes are on the crystal's structure and ground state.", "The gap in r²SCAN is typically 20 to 30% too narrow, by our tests."], "caution": "Some of these results are doubtful; see the notes after them.", "values": {"static_permittivity": 9.7, "electronic_permittivity": 4.7, "ionic_permittivity": 5.01, "refractive_index": 2.17, "principal_refractive_indices": [2.104, 2.163, 2.232], "birefringence": 0.128, "reflectance_below_the_gap": 0.136, "electronic_polarisability_Å3_per_formula_unit": 40.4, "static_permittivity_tensor": [[9.64, 0, -0.66], [0, 10.4, 0], [-0.66, 0, 9.06]], "electronic_permittivity_tensor": [[4.64, 0, -0.09], [0, 4.98, 0], [-0.09, 0, 4.46]], "born_charges_e": [{"site": "Na1", "mean": 1.28, "tensor": [[1.0, 0, 0.01], [0, 1.28, 0], [0.06, 0, 1.58]]}, {"site": "Na2", "mean": 1.31, "tensor": [[1.16, 0, 0], [0, 1.18, 0], [0.07, 0, 1.58]]}, {"site": "Na3", "mean": 1.2, "tensor": [[1.29, 0, -0.03], [0, 0.72, 0], [-0.03, 0, 1.58]]}, {"site": "Na4", "mean": 1.03, "tensor": [[1.27, 0, 0.04], [0, 1.27, 0], [0, 0, 0.56]]}, {"site": "Mg", "mean": 2.19, "tensor": [[2.64, 0, 0.12], [0, 2.65, 0], [-0.06, 0, 1.28]]}, {"site": "Si", "mean": 1.85, "tensor": [[1.52, 0.43, -0.3], [0.32, 2.38, -0.21], [-0.28, 0.01, 1.66]]}, {"site": "Se1", "mean": -1.8, "tensor": [[-1.49, -0.01, -0.23], [-0.08, -2.36, 0.4], [-0.22, 0.4, -1.55]]}, {"site": "Se2", "mean": -1.79, "tensor": [[-1.69, 0.35, -0.02], [0.38, -2.09, 0.49], [0.04, 0.55, -1.58]]}, {"site": "Se3", "mean": -1.77, "tensor": [[-2.01, 0.23, 0.49], [0.21, -1.48, 0.02], [0.44, 0.09, -1.82]]}], "infrared_active_frequencies_cm-1": [77, 79, 83, 87, 88, 96, 97, 106, 109, 111, 116, 119, 125, 127, 138, 138, 140, 143, 150, 157, 161, 167, 168, 170, 179, 187, 194, 194, 204, 211, 291, 405, 413, 415, 430, 532], "permittivity_that_each_adds": [0.02, 0.0, 0.02, 0.0, 0.02, 0.02, 0.04, 0.61, 0.1, 0.29, 0.02, 0.51, 0.24, 0.01, 0.31, 0.01, 0.18, 0.02, 0.0, 0.06, 0.29, 0.28, 0.12, 0.16, 0.32, 0.02, 0.49, 0.35, 0.12, 0.0, 0.1, 0.16, 0.01, 0.01, 0.1, 0.0], "other_optical_frequencies_cm-1": [], "highest_polar_longitudinal_frequency_cm-1": 532}, "structure": {"cell": {"a": 7.655, "b": 11.856, "c": 7.052, "beta": 106.79}, "sites": [["Na", "2a", 0, 0, 0], ["Na", "2a", 0, 0.3125, 0], ["Na", "2a", 0, 0.6369, 0], ["Na", "2b", 0, 0.4664, 0.5], ["Mg", "2b", 0, 0.8257, 0.5], ["Si", "4c", 0.1584, 0.1507, 0.5543], ["Se", "4c", 0.2298, 0.9856, 0.7305], ["Se", "4c", 0.2313, 0.8041, 0.2553], ["Se", "4c", 0.2355, 0.6598, 0.7153]], "relaxed_in": "r²SCAN", "starting_structure": "a calculated one from the Materials Project"}, "ground_state": {"method": "r²SCAN", "program": "dft", "energy_above_hull_meV_per_atom": 0, "magnetic_order": "none"}, "notes_on_the_results": {"notes": ["The k-mesh may be coarse for the vibrations. It wasn't refined further, since a small error in their forces would change the static permittivity by under 4%.", "Of the 5.01 that the ions add to the mean permittivity, 0.61 comes from the vibration at 106 cm⁻¹ (kinetic energy 73% Na and 23% Se), 0.51 from that at 119 cm⁻¹ (76% Na and 21% Se) and 0.49 from that at 194 cm⁻¹ (80% Mg and 16% Se). The polar vibrations' mean frequency, weighted by what each adds and taken over inverse squares, is 142 cm⁻¹.", "The lowest optical vibration's kinetic energy is 83% Se and 16% Na, and the highest one's 97% Si."]}, "run_times": {"this_property": ["r²SCAN DFPT Γ-point phonons, permittivity and Born charges with their ground state (13 atoms, 30 k-points, further k-points of its own for the field's response): 52 s on 16 vCPUs (AMD EPYC)."]}}